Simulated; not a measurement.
{"formula": "NdAuSn", "space_group": "P6_3/mmc", "property": "orbital make-up of the electronic states", "method": {"name": "r²SCAN, with Löwdin's projections of the states", "program": "our DFT code", "known_error": "In our tests on 61 crystals, our DFT code and VASP agreed within 0.05 eV on a centre and 1 point on a share nine times in ten, but another choice of orbitals often changes a share by 10 to 60% of itself, and typically moves a centre by 0.1 eV, or by 0.3 for an early metal's d and 0.7 for a metal's p."}, "notes": ["Our DFT code projects the states on free atoms' orbitals, made orthogonal by Löwdin's method, and our own script averages over energy, so counts and shares are approximate.", "A shell's centre is the mean energy of the middle 80% of its filled states, over all its element's atoms, and its marks are the means around their 10% and 90% points. Its count includes its share of the bonds, so a formally empty shell has one too.", "Energies are from the Fermi level, and states are counted down to −12 eV, or −17 for Nd 5d, Sn 5s and Sn 5p. A shell may have gaps between its marks, so its centre is a mean and needn't be a level. Weight in a distant band can pull a mark far out, and the centre too.", "Densities of states are of both spins, and are converged to about 5%, except beside narrow peaks and in dips. Those at the Fermi level are averaged over about 0.1 eV, so beside a steep edge they take in its tail.", "The rest of the states lies in shells that aren't named, such as most elements' outer s, or in no orbital, as between the atoms. Most metals' empty p shells aren't projected on, so their neighbours' counts and shares take in part of that weight.", "The d shell of Nd is wide enough to take in part of the neighbours' states, so its weight in the filled states and at the Fermi level can be too high.", "These states are calculated without spin–orbit coupling, which would split Au 5d and Sn 5p.", "The remaining notes are on the crystal's structure and ground state.", "A real form can lie above another if it is made at high pressure or temperature. DFT can also misrank two forms, as r²SCAN puts rutile above anatase, and hcp Co above bcc.", "Nd is calculated as trivalent, with its 4f electrons held in the core, so their moment and levels are left out. Its PAW file is pslibrary's, regenerated with an added f projector that was set by agreement with VASP.", "The ground state's values with spin–orbit coupling are our DFT code's without it, plus the changes that VASP finds in r²SCAN, since our DFT code can't add it with our PAW files that hold 4f electrons in the core."], "structure": {"cell": {"a": 4.682, "c": 8.071}, "sites": [["Nd", "2a", 0, 0, 0], ["Au", "2c", "1/3", "2/3", 0.25], ["Sn", "2d", "1/3", "2/3", 0.75]], "relaxed_in": "r²SCAN", "starting_structure": "a calculated one from the Materials Project"}, "values": {"filled_shells": {"Nd 5d": {"electrons_per_atom": 2.1, "centre_eV": -2.58, "lower_mark_eV": -6.9, "upper_mark_eV": -0.6}, "Au 5d": {"electrons_per_atom": 9.6, "centre_eV": -5.17, "lower_mark_eV": -6.0, "upper_mark_eV": -4.1}, "Sn 5s": {"electrons_per_atom": 1.4, "centre_eV": -7.95, "lower_mark_eV": -9.2, "upper_mark_eV": -3.5}, "Sn 5p": {"electrons_per_atom": 3.2, "centre_eV": -2.63, "lower_mark_eV": -5.9, "upper_mark_eV": -0.7}}, "states_at_the_fermi_level_per_eV_per_atom": 0.34, "mean_states_per_eV_per_atom_in_ranges_from_the_fermi_level": {"−1.5 to 0 eV": 0.52, "−0.3 to 0 eV": 0.15, "0 to 0.3 eV": 0.8, "0 to 1.5 eV": 0.47}, "shares_at_the_fermi_level_percent": {"Nd 5d": 70, "Sn 5p": 12, "Au 5d": 7, "Sn 5s": 1, "the rest": 11}, "states_at_the_fermi_level_per_eV_per_atom_of_its_element": {"Nd 5d": 0.72, "Au 5d": 0.067, "Sn 5s": 0.01, "Sn 5p": 0.13}}, "ground_state": {"method": "r²SCAN", "program": "our DFT code", "energy_above_hull_meV_per_atom": 75, "magnetic_order_without_4f_moments": "none"}, "notes_on_the_results": {"notes": ["Within 1.5 eV of the Fermi level the density of states, per eV and atom and averaged over about 0.1 eV, is highest (0.92) at −0.75 eV. It stays above half of that from −1.73 to −0.58 eV, which reaches beyond those 1.5 eV. Within 1.5 eV of the Fermi level it is lowest (0.12) at −0.20 eV.", "The remaining notes are on the crystal's structure and ground state.", "The crystal lies 75 meV per atom above another structure of this formula, one built by analogy with a form of SmAuSn, in space group F-43m."]}, "run_times": {"this_property": ["Our DFT code, r²SCAN single point with density of states (6 atoms, 405 k-points, 2,048-point k-mesh for the density of states): 28 s on 4 vCPUs (AMD EPYC)."]}}